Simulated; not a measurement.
{"property": "how strain changes a point defect's energies", "host": "orthorhombic NiSi", "formula": "NiSi", "defect": "Li on a site of Ni", "symbol": "Li_Ni", "method": "Plane-wave PAW DFT, in a supercell of 96 sites with 4×4×4 k-points, Methfessel–Paxton smearing of 0.2 eV and the defect's own symmetry, at 0 K and without vibrations, dispersion or spin–orbit coupling. It started on that site and was rattled and relaxed, and no other site was searched. PBEsol relaxed the atoms to 0.005 eV/Å without strain, and to 0.01 at each strain of the series. r²SCAN and RPBE each moved the atoms again, without strain. Each method has its own lattice and elastic constants, and its cutoff's middle is 390 eV in PBEsol, 570 eV in r²SCAN and 390 eV in RPBE. Each relaxed cell was searched for lower electronic states of that symmetry. A strained one starts from the unstrained structure and magnetic order, so another form may come lower under strain. Dipoles come from the stress less the perfect supercell's, averaged over the defect's own symmetry.", "known_error": "On about 4×4×4 k-points the main method (PBEsol, or RPBE in Fe, Co and Ni) missed 63 measured volumes of solutes and vacancies in elemental metals by just over 25% of their mean size on average, with every clear sign right, which narrowly fails a mark that was set beforehand. It was worst in iron and for both vacancies that were checked, whose contractions came out about twice the measured ones. No compound was checked. The series' departures from straight lines depend on the k-mesh, and are unsure.", "definitions": "Strain and stress are positive in tension. The conventional cell's a lies along x and its b in the plane of x and y, and tensors are listed as xx, yy, zz, yz, xz and xy. The elastic dipole is minus the formation energy's slope in the strain, with the atoms' chemical potentials fixed. The relaxation volume is that energy's slope in the pressure, where 1 Å³ is 6.24 meV/GPa. It's the crystal's change of volume at a fixed number of sites. An atom's listed neighbours are only its nearest, and may leave out bonds that are over about a tenth longer. Under biaxial strain the crystal is a film on the named plane with a free face, and under uniaxial stress a bar along the named direction with free sides, both by linear elasticity.", "notes": ["In this host the slopes under biaxial strain or uniaxial stress depend on the k-mesh, and are rough. In four repeats on a finer k-mesh in this host, a slope under biaxial strain or uniaxial stress moved by 12 to 43% of its record's largest."], "host_crystal": {"space_group": "Pnma", "a_b_c_Å": {"PBEsol": [5.099, 3.359, 5.511], "r²SCAN": [5.111, 3.345, 5.568], "RPBE": [5.213, 3.378, 5.667]}, "volume_per_atom_Å3": {"PBEsol": 11.8, "r²SCAN": 11.9, "RPBE": 12.48}, "bulk_modulus_GPa": {"PBEsol": 182, "r²SCAN": 179, "RPBE": 156}, "elastic_constants_in_PBEsol_GPa": {"C11": 294, "C12": 178, "C13": 100, "C22": 244, "C23": 165, "C33": 246, "C44": 119, "C55": 142, "C66": 141}}, "structure_in_PBEsol": {"point_group_within_0.04_Å": "m", "in_words": "One Li has 6 Si at 2.32 to 2.48 Å and 1 Ni at 2.57 Å, and lies 0.17 Å from a site of Ni, which in the perfect crystal has 6 neighbours at a mean 2.33 Å.", "nearest_atoms_Å": ["Li 0.00 0.00 0.00", "Si -1.82 0.00 -1.44", "Si 1.58 1.76 -0.43", "Si 1.58 -1.76 -0.43", "Si -1.06 -1.66 1.43", "Si -1.06 1.66 1.43", "Si 0.78 0.00 2.35", "Ni 2.44 0.00 0.81"]}, "Bader_charges_and_volumes_in_PBEsol": "Li +0.79 e and 2.8 Å³; the perfect host's Ni -0.57 e and 12.2 Å³; the perfect host's Si +0.57 e and 11.4 Å³", "elastic_dipole_eV": {"PBEsol": [3.2, 3.1, 2.2, 0.0, -0.1, 0.0], "r²SCAN": [3.6, 3.3, 3.0, 0.0, -0.1, 0.0], "RPBE": [3.1, 2.9, 2.6, 0.0, -0.1, 0.0]}, "relaxation_volume_Å3": {"PBEsol": 2.4, "r²SCAN": 2.9, "RPBE": 2.9}, "slopes_of_the_formation_energy": {"meV_per_%_of_biaxial_strain": {"(0 0 1)": {"PBEsol": -39, "r²SCAN": -39, "RPBE": -34}}, "meV_per_%_of_strain_under_uniaxial_stress": {"[1 0 0]": {"PBEsol": -10, "r²SCAN": -13, "RPBE": -11}}}, "agreement_of_the_methods": "Each of the defect's volumes and slopes has 3 methods. Of the 3 that aren't close to zero, they agree on every sign, and their range is a median 19% of the largest size.", "series_in_PBEsol": {"hydrostatic_pressure": {"volume_change_%": [-1.5, 0.0, 1.5], "pressure_GPa": [2.82, 0.0, -2.63], "defect": {"change_in_formation_energy_meV": [38, 0, -44], "mean_distance_from_Li_to_its_6_nearest_Si_Å": [2.395, 2.411, 2.428]}}, "biaxial_strain_on_(0 0 1)": {"strain_%": [-2.0, -1.0, 0.0, 1.0, 2.0], "stress_GPa": [-6.68, -3.2, 0.0, 2.91, 5.59], "volume_change_per_unit_strain": 0.92, "defect": {"change_in_formation_energy_meV": [47, 32, 0, -43, -91], "mean_distance_from_Li_to_its_6_nearest_Si_Å": [2.384, 2.397, 2.411, 2.426, 2.441]}}, "uniaxial_stress_along_[1 0 0]": {"strain_%": [-1.0, 0.0, 1.0], "stress_GPa": [-1.74, 0.0, 1.46], "volume_change_per_unit_strain": 0.32, "defect": {"change_in_formation_energy_meV": [9, 0, -13], "mean_distance_from_Li_to_its_6_nearest_Si_Å": [2.409, 2.411, 2.414]}}}, "run_times": ["PBEsol relaxation, in the DFT code (96 atoms): 32 s on 32 vCPUs (Intel Xeon).", "PBEsol relaxation and search for lower states of the perfect supercell, in the DFT code (96 atoms): 40 s on 32 vCPUs (AMD EPYC).", "PBEsol relaxation and search for lower states, in the DFT code (96 atoms): 132 s on 32 vCPUs (AMD EPYC).", "PBEsol relaxations and searches for lower states under strain of the perfect supercell, in the DFT code, 3 runs (96 atoms): 86 to 167 s each on 32 vCPUs (AMD EPYC).", "PBEsol relaxations and searches for lower states under strain, in the DFT code, 3 runs (96 atoms): 597 to 1,020 s each on 32 vCPUs (AMD EPYC 9755, Intel Xeon).", "r²SCAN relaxation and search for lower states of the perfect supercell, in the DFT code (96 atoms): 93 s on 32 vCPUs (AMD EPYC).", "r²SCAN relaxation and search for lower states, in the DFT code (96 atoms): 651 s on 32 vCPUs (AMD EPYC 9755).", "RPBE relaxation and search for lower states of the perfect supercell, in the DFT code (96 atoms): 44 s on 32 vCPUs (AMD EPYC).", "RPBE relaxation and search for lower states, in the DFT code (96 atoms): 249 s on 32 vCPUs (Intel Xeon)."]}